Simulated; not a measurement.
{"formula": "Ce2Pd2In", "space_group": "P4/mbm", "property": "a calculation that gave no result", "of": {"calculation": "harmonic phonons", "settings": {"functional": "r2SCAN", "listed": true, "wide": true}}, "method": {"name": "harmonic phonons, for the crystal as relaxed in r²SCAN", "program": "dft"}, "notes": ["The remaining notes are on the crystal's structure and ground state.", "r²SCAN leaves the 4f electron of trivalent Ce at the Fermi level, which can make an insulator a metal. A partly filled 4f shell has several states in r²SCAN, and a calculation can end in one that is up to 0.1 eV per atom above the lowest.", "r²SCAN can give a metal moments that are too large, or that the real one lacks, and can choose the wrong order."], "caution": "Some of these results are doubtful; see the notes after them.", "structure": {"cell": {"a": 7.807, "c": 3.867}, "sites": [["Ce", "4g", 0.1751, 0.6751, 0], ["Pd", "4h", 0.3705, 0.8705, 0.5], ["In", "2b", 0, 0, 0.5]], "relaxed_in": "r²SCAN", "starting_structure": "a calculated one from the Materials Project"}, "ground_state": {"method": "r²SCAN", "program": "dft", "energy_above_hull_meV_per_atom": 23, "magnetic_order": "ferromagnetic", "kind_of_order_is_decided_in_this_method": false}, "notes_on_the_results": {"notes": ["The spectrum isn't settled, since shifts of the atoms by about 0.003 Å changed the energy or the moments by more than harmonic forces allow.", "The remaining notes are on the crystal's structure and ground state.", "The crystal lies 23 meV per atom above another structure of this formula, one from the Materials Project in space group P4/mbm, which starts out like this one and relaxes to a lower minimum.", "The magnetic order is undecided, since the runs disagree on how the lowest states rank.", "The magnetic order is in doubt, since the runs that ranked the orders may have filled the orbitals differently.", "An earlier run with moments ended about 24 meV per atom below the ground state that is given, in a state of the electrons that the final runs didn't find again. So the crystal's energy is probably too high by about that, and the differences between its magnetic orders are in doubt."]}, "run_times": {"this_calculation": ["r²SCAN single point (10 atoms, 512 k-points, spin-polarised): 15 min on 16 vCPUs (Intel Xeon).", "r²SCAN single point, 6 runs (10 atoms, 512 k-points, spin-polarised): 60 to 73 min each on 32 vCPUs (Intel Xeon), summing to 6.5 h.", "r²SCAN single point, with its SCF unconverged, 12 runs (10 atoms, 512 k-points, spin-polarised): 26 to 75 min each on 16 vCPUs (Intel Xeon), summing to 9.7 h.", "Together these used 369 vCPU-hours."]}}